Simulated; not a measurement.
{"step": "CCHCHCHC* → CHCHCHC* + C*", "face": "θ-CuAl₂(101)", "about": "Part of a network of reactions for the thermal atomic layer deposition of CuAl2 on itself. The slab was cut from the crystal at rev-vdW-DF2's lattice (a = 6.044, c = 4.870 Å), and is 6.3 Å thick, with its lowest 42% of atoms held and Al and Cu outermost. In rev-vdW-DF2 its surface energy is 20% above that of the lowest face that was tried, (001), at chemical potentials midway between those of the film's equilibria with its two neighbouring solids. In rev-vdW-DF2's tests of this slab with Cl, CO and an adatom, a finer k-mesh than the energies' moved an energy of adsorption by up to 0.03 eV (2.5%), a wider cell (where the site was the same) by 0.01 eV (1.1%), and more held layers by 0.11 eV (10.4%), where the percentages are of those energies' mean size. By rev-vdW-DF2's static energies this ending would take up more Al even at the film's Al-poor limit, so a lone fragment here binds to a face that would probably be partly covered. The film is taken to be this form of the crystal, though it may grow in another, or be amorphous.", "method": "Plane-wave PAW DFT in our DFT code. rev-vdW-DF2 made the structures and vibrations, from starts that learned potentials proposed, and r²SCAN+rVV10, optB88-vdW and RPBE are single points on those structures. optB88-vdW is close kin to rev-vdW-DF2, so their agreement shows little, and RPBE has no dispersion, so it binds large fragments too weakly. A star marks what is adsorbed. Each fragment is alone in its cell on a clean face, where a film that grows is crowded and rough. Energies are electronic, with no zero-point energy unless they say so. The slab is Al48Cu24, with its lowest 30 atoms held, in a cell of 1.41 nm² by 22.5 Å, with a dipole correction. Its k-mesh is 2×2 shifted for structures and 3×3 shifted for energies, which are extrapolated from a Gaussian smearing of 0.2 eV. Each energy had a search for lower electronic states. rev-vdW-DF2's also tested for a magnet, and the other methods have spin only where it found one. Wavenumbers are with the slab held still, so by the reduced mass the stretch of a bond to one of its atoms is too low, by up to about half where that atom is much the lighter. Reactants and products are each at their lowest found, and apart, from runs that aren't among those timed here. Atoms count as bonded within 1.22 times the sum of their covalent radii plus 0.1 Å, and hollows of different stacking aren't told apart.", "search": "The learned potential PET-MAD began 18 scans and 40 guesses with the bonds half made, and refined the lowest, which it also tried at 24 other places. Another learned potential climbed from 32 copies of the lowest tops. DFT tried 2 of the lowest paths, and a lower one may exist. Moves between sites and conformers are taken to be faster than the step. One calculator jumped between all these structures, which is the likely cause of any warning on its trajectory's energy.", "known_errors": ["Against 15 barriers of small molecules on Ru, Rh, Ir and NiAl, derived from measurements (three are those of functionals that match molecular beams, one of them RPBE), the mean absolute error was 0.41 eV (46% of the mean size) in rev-vdW-DF2, 0.50 (55%) in r²SCAN+rVV10, 0.35 (39%) in optB88-vdW and 0.16 (18%) in RPBE. On average rev-vdW-DF2 put the 7 from the gas 0.56 eV (77%) too low, the 5 splittings on the surface 0.29 eV (31%) too low and the 3 recombinations 0.28 eV (22%) too high. In rev-vdW-DF2, 29 differences between them of over 0.2 eV (0.87 on average) were 58% off, and 86% had the right sign. So rev-vdW-DF2 missed our pass mark (0.2 eV and 25%, with differences under 50% off and 85% right in sign). RPBE met it. Trends between faces are barely tested. No measured case had a halogen, a precursor or a large ligand, or was on Mo or a silicide.", "A random 162 steps were searched again on PET-MAD alone, about three times as hard and from another seed. In rev-vdW-DF2 its top was over 0.1 eV lower (about 14% of a typical barrier) in 24, and that much higher in 11. Only 10 of the lower ones were converged saddles that lead to the products, and those were at most 0.5 eV lower.", "As a test of the program alone, VASP made r²SCAN+rVV10 single points on the same structures for 1099 steps of smaller fragments without spin. Its barriers differed from our DFT code's by a mean 0.004 eV (0.6% of their mean size), and by at most 0.03."], "outcome": "The top is a saddle that was converged on DFT's forces, with a negative curvature along its mode. DFT relaxations from its two sides gave the structures before and after it. Those could stop at 0.05 eV/Å, so either may be a shelf and no true minimum.", "top_above_the_reactants_eV": {"rev-vdW-DF2": 1.24, "r²SCAN+rVV10": 1.44, "optB88-vdW": 1.2, "RPBE": 0.96, "range": "0.48 eV, 40% of their mean size (0.24 eV without RPBE)"}, "reaction_energy_eV": {"rev-vdW-DF2": 0.58, "r²SCAN+rVV10": 0.72, "optB88-vdW": 0.5, "RPBE": 0.55, "range": "0.22 eV, 37% of their mean size (0.22 eV without RPBE)", "signs": "agree"}, "rates": {"about": "By transition-state theory, at kT/h over the highest in free energy of the top and the two sides, with no tunnelling, diffusion or count of equivalent paths. Where two fragments meet, a constant is per site, and is to be multiplied by both coverages. The adsorbate's atoms vibrate harmonically on a rigid slab, with imaginary modes and those under 50 cm⁻¹ raised to that, which understates the entropy of what is loosely bound.", "°C": [200, 300, 400], "forward": {"rev-vdW-DF2_zero_point_change_to_the_top_eV": -0.07, "rev-vdW-DF2_prefactor_over_the_top_at_300_°C_per_s": "1.4e+13", "log10_rate_constant_per_s": {"rev-vdW-DF2": [0.6, 2.8, 4.4], "r²SCAN+rVV10": [-1.5, 1.1, 2.9], "optB88-vdW": [1.1, 3.2, 4.8], "RPBE": [3.6, 5.3, 6.5], "range": [5.1, 4.2, 3.6], "range_without_RPBE": [2.6, 2.1, 1.9]}}, "backward": {"rev-vdW-DF2_zero_point_change_to_the_top_eV": -0.01, "rev-vdW-DF2_prefactor_over_the_top_at_300_°C_per_s": "5.5e+12", "log10_rate_constant_per_s": {"rev-vdW-DF2": [5.8, 7.1, 7.9], "r²SCAN+rVV10": [5.2, 6.5, 7.5], "optB88-vdW": [5.5, 6.8, 7.7], "RPBE": [8.5, 9.3, 9.8], "range": [3.3, 2.8, 2.3], "range_without_RPBE": [0.6, 0.6, 0.4]}}}, "in_rev-vdW-DF2": {"apart": {"CCHCHCHC*": "C to 2 Al and 1 Cu; C to 1 Cu; C to 1 Al (×2); C to 3 Al", "C*": "C to 4 Al and 1 Cu", "CHCHCHC*": "C to 3 Al; C to 1 Al and 1 Cu"}, "along_the_path": {"before": {"eV_against_the_top_on_the_structures_mesh": -1.16, "parting_C6–C8_Å": 1.46, "bonded": "C to 2 Al and 1 Cu; C to 1 Al; C to 4 Al"}, "top": {"eV_against_the_top_on_the_structures_mesh": 0.0, "parting_C6–C8_Å": 2.24, "bonded": "C to 2 Al and 1 Cu; C to 1 Al; C to 4 Al and 1 Cu"}, "after": {"eV_against_the_top_on_the_structures_mesh": -0.92, "parting_C6–C8_Å": 3.39, "bonded": "C to 2 Al and 1 Cu; C to 1 Cu; C to 1 Al; C to 4 Al and 1 Cu"}}, "at_the_top": {"bonds_to_the_slab_Å": {"C1–Al(s)": [2.0, 2.04], "C1–Cu(s)": [2.01], "C6–Al(s)": [1.96], "C8–Al(s)": [2.01, 2.02, 2.08, 2.13], "C8–Cu(s)": [2.35]}, "own_bonds_Å": {"C1–C2": 1.41, "C2–H3": 1.1, "C2–C4": 1.41, "C4–H5": 1.1, "C4–C6": 1.41, "C6–H7": 1.1}, "bader_charge_e": -4.34, "bader_charges_e": {"C1": -1.44, "C2": -0.01, "H3": 0.02, "C4": -0.03, "H5": 0.02, "C6": -0.59, "H7": 0.03, "C8": -2.35}, "work_function_eV": {"clean": 4.6, "with_it": 4.42}, "d_band_centre_of_the_bonded_atoms_when_clean_eV": -3.3, "largest_move_of_a_slab_atom_Å": 0.83, "wavenumbers_cm-1": "246i 126 189 307 337 361 379 448 480 519 545 684 747 866 910 1000 1135 1198 1217 1380 1418 2986 3006 3031", "structure_Å": "C1 0.00 0.00 0.98; C2 0.45 -0.27 2.29; H3 -0.03 0.23 3.14; C4 1.57 -1.07 2.62; H5 1.91 -1.00 3.66; C6 2.31 -1.89 1.75; H7 3.24 -2.28 2.17; C8 3.16 -0.85 -0.04; Al(s) 1.53 0.42 -0.29; Cu(s) -0.40 -1.42 -0.39; Al(s) -1.43 1.07 0.08; Al(s) 1.89 -2.55 -0.04; Al(s) 3.56 -1.25 -1.97; Cu(s) 5.44 -1.39 -0.26; Al(s) 4.25 0.85 0.03"}}, "notes_on_the_results": {"doubts": ["C* moves an atom of the slab by 0.9 Å, so it doesn't simply lie on the face as that was cut.", "The top moves an atom of the slab by 0.83 Å, so it doesn't simply lie on the face as that was cut."]}, "run_times": ["a search for a fragment's poses with the learned potential PET-MAD (80 atoms): 744 s on 16 vCPUs (AMD EPYC).", "a search for a step's saddles with the learned potential PET-MAD (80 atoms): 510 s on 16 vCPUs (AMD EPYC).", "rev-vdW-DF2 search for a saddle and its ends in our DFT code, with the learned potential PET-MAD choosing the steps, 2 runs (80 atoms): 369 to 912 s each on 16 vCPUs (AMD EPYC, Intel Xeon).", "rev-vdW-DF2 relaxation of a slab in our DFT code (72 atoms): 53 s on 16 vCPUs (Intel Xeon).", "rev-vdW-DF2 single point on a slab in our DFT code, with a search for lower electronic states, 3 runs (72 to 80 atoms): 18 to 529 s each on 16 vCPUs (AMD EPYC, Intel Xeon).", "r²SCAN+rVV10 single point on a slab in our DFT code, with a search for lower electronic states, 2 runs (72 to 80 atoms): 152 to 416 s each on 16 vCPUs (Intel Xeon).", "optB88-vdW single point on a slab in our DFT code, with a search for lower electronic states, 2 runs (72 to 80 atoms): 28 to 42 s each on 16 vCPUs (AMD EPYC).", "RPBE single point on a slab in our DFT code, with a search for lower electronic states, 2 runs (72 to 80 atoms): 21 to 44 s each on 16 vCPUs (AMD EPYC, Intel Xeon).", "searches for saddles and their ends with a learned potential, and not DFT (80 atoms): 31 s on one shared H100.", "rev-vdW-DF2 force constants of an adsorbate by finite differences in our DFT code, 2 runs (80 atoms): 575 to 1,346 s each on 16 vCPUs (Intel Xeon)."]}